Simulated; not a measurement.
{"material": "amorphous Sc₂Si₂O₇ on GaAs", "family": "amorphous insulators on silicon, germanium and other cubic channels", "design": {"channel": "GaAs", "host": "Si", "guest": "Sc", "share": 0.5, "nitrogen": 0}, "what": "one periodic stack of amorphous Sc₂Si₂O₇ and GaAs(001), with two interfaces", "formula": "Ga48Sc26As40O103Si26", "method": "A stack is periodic, with two abrupt interfaces on GaAs(001), and has no native oxide, interlayer, hydrogen or fixed charge. Both of the channel's faces end in Ga. The insulator has just enough extra anions to take the electrons of the faces' cut bonds. The insulator was melted and quenched between the faces by the learned potential PET-MAD, with every mass set to 25 u, under restraints that keep the channel whole, its back bonds free of anions, the anions apart and the film unpolarised. Then r²SCAN relaxed it for up to about eight steps at one k-point, with the channel's inner planes held, and lined up the two sides by the potentials at their atoms. The insulator's edges are medians over 6 cells of the glass alone, which PET-MAD quenched and r²SCAN relaxed. They are from PBE0 with 1/ε∞ of exact exchange, in one snapshot of PET-MAD's zero-point and 300 K vibrations. The channel's edges are HSE06's at r²SCAN's lattice, with the valence edge raised as spin–orbit coupling raises r²SCAN's. The code is our DFT code, but for the channel's lattice and spin–orbit shift and the glass's ε∞, which are VASP's.", "check_against_measurements": {"summary": "This method failed its check, against internal photoemission from one group on 12 channels and photoemission from seven groups on silicon. Between channels, a change in the insulator's conduction edge over the channel's valence edge was 0.68 eV off (root mean square), where 0.5 was allowed and predicting no change gives 0.70. A change of insulator was 0.69 eV off for electrons, against 0.64, and 0.87 for holes, against 0.92. Without silica, both were about twice as far off as predicting no change. Against internal photoemission, the conduction edges of insulators other than silica lay 0.5 eV too low on silicon, on average, and 0.5 eV too high on germanium. Barriers for holes were 0.7 eV too high on average, and Al₂O₃'s and HfO₂'s on silicon 0.9 to 2.3 eV too high. Nine of the alloy channels weren't compared, SiGe among them. The channel's gap, which the barrier for electrons subtracts, is unchecked, as are the density, the permittivity and the bonds.", "properties": {}}, "caveats": ["The potential feels no long-range field, and it sets where the ions near the interface end up, and so the interface's dipole. Melting eight pairs again in r²SCAN moved their mean barriers by up to 0.7 eV, and the standard errors leave that out.", "A stack has a gap if r²SCAN gives it over 0.3 eV at its one k-point. The others are averaged in, and the mean is unsound if they are the majority.", "By our own rule, a cell is partly crystallised if its cations' strongest Bragg peak is over half a perfect crystal's. Glassy ones have 0.15 to 0.4 of it, and some lie between.", "The hybrid's gaps of these glasses can miss those of real films by about 2 eV either way. Silica's is 9.9 eV against a measured 8.9 (Afanas'ev and Stesmans, 2000)."], "this_stack": {"electron_barrier_ev": 2.776, "hole_barrier_ev": 3.451, "r2scan_gap_at_one_k_point_ev": 1.69}, "mean_of_all_stacks": {"electron_barrier_ev": 2.485, "hole_barrier_ev": 3.744, "percent_with_a_gap": 100.0}, "partly_crystallised": false, "strongest_bragg_peak_of_the_cations": 0.228, "mean_atom_of_the_channel_faces": {"bonds_to_insulator_anions": 2.0, "bonds_to_insulator_cations": 0.125, "bonds_along_the_face": 0.0, "share_with_under_four_bonds": 0.188}, "largest_force_left_ev_angstrom": 0.184, "quench_ps": 13.8, "structure_from_learned_potential": {"lattice_angstrom": [[11.336, 0.0, 0.0], [0.0, 11.336, 0.0], [0.0, 0.0, 33.005]], "sites_fractional": [["Ga", 0.0127, 0.9851, 0.4284], ["Ga", 0.2691, 0.2716, 0.4346], ["Ga", 0.9772, 0.482, 0.4237], ["Ga", 0.257, 0.7688, 0.4224], ["Ga", 0.4572, 0.9859, 0.4307], ["Ga", 0.7773, 0.2731, 0.4139], ["Ga", 0.495, 0.5044, 0.4431], ["Ga", 0.7258, 0.7329, 0.4324], ["As", 0.1275, 0.3724, 0.3882], ["As", 0.3668, 0.1319, 0.3865], ["As", 0.1255, 0.8773, 0.3795], ["As", 0.3832, 0.6234, 0.3898], ["As", 0.6115, 0.3806, 0.3901], ["As", 0.8837, 0.114, 0.386], ["As", 0.6173, 0.8806, 0.3923], ["As", 0.8673, 0.6301, 0.3871], ["Ga", 0.0038, 0.2492, 0.3434], ["Ga", 0.2509, 0.0052, 0.3414], ["Ga", 0.9972, 0.7481, 0.3424], ["Ga", 0.2532, 0.5042, 0.3456], ["Ga", 0.4991, 0.2506, 0.3439], ["Ga", 0.7462, 0.9979, 0.3447], ["Ga", 0.5007, 0.7495, 0.3455], ["Ga", 0.7452, 0.5002, 0.3443], ["As", 0.125, 0.125, 0.3005], ["As", 0.375, 0.375, 0.3005], ["As", 0.125, 0.625, 0.3005], ["As", 0.375, 0.875, 0.3005], ["As", 0.625, 0.125, 0.3005], ["As", 0.875, 0.375, 0.3005], ["As", 0.625, 0.625, 0.3005], ["As", 0.875, 0.875, 0.3005], ["Ga", 0.0, 0.0, 0.2576], ["Ga", 0.25, 0.25, 0.2576], ["Ga", 0.0, 0.5, 0.2576], ["Ga", 0.25, 0.75, 0.2576], ["Ga", 0.5, 0.0, 0.2576], ["Ga", 0.75, 0.25, 0.2576], ["Ga", 0.5, 0.5, 0.2576], ["Ga", 0.75, 0.75, 0.2576], ["As", 0.125, 0.375, 0.2147], ["As", 0.375, 0.125, 0.2147], ["As", 0.125, 0.875, 0.2147], ["As", 0.375, 0.625, 0.2147], ["As", 0.625, 0.375, 0.2147], ["As", 0.875, 0.125, 0.2147], ["As", 0.625, 0.875, 0.2147], ["As", 0.875, 0.625, 0.2147], ["Ga", 0.0, 0.25, 0.1717], ["Ga", 0.25, 0.0, 0.1717], ["Ga", 0.0, 0.75, 0.1717], ["Ga", 0.25, 0.5, 0.1717], ["Ga", 0.5, 0.25, 0.1717], ["Ga", 0.75, 0.0, 0.1717], ["Ga", 0.5, 0.75, 0.1717], ["Ga", 0.75, 0.5, 0.1717], ["As", 0.125, 0.125, 0.1288], ["As", 0.375, 0.375, 0.1288], ["As", 0.125, 0.625, 0.1288], ["As", 0.375, 0.875, 0.1288], ["As", 0.625, 0.125, 0.1288], ["As", 0.875, 0.375, 0.1288], ["As", 0.625, 0.625, 0.1288], ["As", 0.875, 0.875, 0.1288], ["Ga", 0.0015, 0.9965, 0.0814], ["Ga", 0.2491, 0.2508, 0.0889], ["Ga", 0.9939, 0.506, 0.085], ["Ga", 0.2512, 0.754, 0.0847], ["Ga", 0.5012, 0.9975, 0.0853], ["Ga", 0.7468, 0.2513, 0.0863], ["Ga", 0.502, 0.5012, 0.0846], ["Ga", 0.7544, 0.749, 0.0818], ["As", 0.1196, 0.3697, 0.0485], ["As", 0.3709, 0.1307, 0.0449], ["As", 0.1497, 0.8893, 0.0372], ["As", 0.373, 0.6274, 0.042], ["As", 0.6463, 0.3935, 0.0428], ["As", 0.8567, 0.1189, 0.0401], ["As", 0.6259, 0.8757, 0.0391], ["As", 0.8888, 0.6297, 0.0326], ["Ga", 0.9926, 0.2476, 0.0063], ["Ga", 0.3039, 0.0112, 0.987], ["Ga", 0.0565, 0.7401, 0.9946], ["Ga", 0.2313, 0.4972, 0.0043], ["Ga", 0.5289, 0.24, 0.0157], ["Ga", 0.7011, 0.031, 0.992], ["Ga", 0.4839, 0.7708, 0.9964], ["Ga", 0.8145, 0.4899, 0.978], ["O", 0.1185, 0.523, 0.5888], ["O", 0.8721, 0.6883, 0.6195], ["Sc", 0.3423, 0.3876, 0.5145], ["O", 0.7728, 0.0588, 0.7921], ["O", 0.786, 0.8242, 0.8056], ["Sc", 0.0401, 0.4185, 0.9264], ["Si", 0.9165, 0.9908, 0.6837], ["Sc", 0.2693, 0.568, 0.9251], ["O", 0.3044, 0.841, 0.8379], ["O", 0.8925, 0.1185, 0.9266], ["O", 0.9844, 0.0166, 0.7254], ["Si", 0.0456, 0.6697, 0.8575], ["Sc", 0.7044, 0.4388, 0.8018], ["Sc", 0.6513, 0.3437, 0.8992], ["Sc", 0.6123, 0.4067, 0.5494], ["O", 0.3637, 0.9873, 0.543], ["O", 0.0558, 0.8033, 0.8732], ["Si", 0.4912, 0.7793, 0.7424], ["O", 0.4934, 0.1805, 0.7857], ["O", 0.881, 0.1749, 0.4997], ["Sc", 0.4968, 0.0423, 0.9219], ["O", 0.5395, 0.4461, 0.763], ["Si", 0.4069, 0.1409, 0.8242], ["O", 0.3418, 0.2477, 0.8476], ["O", 0.805, 0.9751, 0.8658], ["O", 0.7208, 0.277, 0.7699], ["Si", 0.4737, 0.6327, 0.5812], ["Sc", 0.0848, 0.0204, 0.7744], ["O", 0.4624, 0.2866, 0.5422], ["O", 0.0215, 0.8328, 0.9509], ["Sc", 0.853, 0.1684, 0.7441], ["O", 0.2892, 0.4374, 0.8845], ["O", 0.0132, 0.3392, 0.6145], ["O", 0.6773, 0.0771, 0.5453], ["Si", 0.6695, 0.33, 0.6407], ["O", 0.4742, 0.7419, 0.5487], ["Si", 0.0891, 0.3059, 0.7795], ["Si", 0.0318, 0.389, 0.7011], ["Si", 0.3399, 0.8219, 0.8846], ["O", 0.2376, 0.859, 0.9169], ["O", 0.63, 0.772, 0.7511], ["Si", 0.6887, 0.7257, 0.7939], ["O", 0.7467, 0.2953, 0.541], ["Si", 0.7809, 0.0648, 0.9025], ["O", 0.9903, 0.5084, 0.6796], ["O", 0.726, 0.679, 0.8981], ["Si", 0.3112, 0.9085, 0.7948], ["Si", 0.5373, 0.5364, 0.9453], ["Sc", 0.6512, 0.0372, 0.6099], ["O", 0.9105, 0.6307, 0.854], ["Si", 0.8041, 0.7983, 0.6394], ["O", 0.4511, 0.078, 0.4772], ["Sc", 0.9212, 0.5213, 0.6283], ["O", 0.4758, 0.812, 0.6942], ["Si", 0.2217, 0.6093, 0.5687], ["O", 0.1103, 0.3629, 0.8224], ["O", 0.1114, 0.0621, 0.463], ["O", 0.5567, 0.3654, 0.6111], ["O", 0.782, 0.9143, 0.6103], ["O", 0.1504, 0.6761, 0.4491], ["O", 0.8943, 0.9125, 0.5344], ["O", 0.3902, 0.2681, 0.7], ["Sc", 0.0629, 0.1708, 0.5108], ["O", 0.1177, 0.6442, 0.8171], ["O", 0.3615, 0.3972, 0.4534], ["O", 0.7693, 0.7543, 0.489], ["O", 0.2438, 0.3264, 0.5766], ["O", 0.8886, 0.1354, 0.5766], ["O", 0.4864, 0.123, 0.5977], ["O", 0.4088, 0.498, 0.9619], ["Si", 0.8175, 0.5792, 0.8864], ["Sc", 0.6487, 0.1655, 0.8207], ["O", 0.5366, 0.5223, 0.8951], ["Si", 0.2747, 0.33, 0.7189], ["O", 0.2426, 0.2291, 0.4901], ["O", 0.234, 0.7447, 0.5812], ["O", 0.3633, 0.682, 0.891], ["Sc", 0.2995, 0.2739, 0.9145], ["O", 0.078, 0.1429, 0.9743], ["Sc", 0.8966, 0.2078, 0.6397], ["O", 0.5508, 0.678, 0.9551], ["O", 0.1993, 0.4059, 0.9548], ["O", 0.0838, 0.0182, 0.904], ["O", 0.5979, 0.5717, 0.5725], ["O", 0.9392, 0.2785, 0.6945], ["O", 0.3695, 0.5083, 0.811], ["Si", 0.5372, 0.7895, 0.6514], ["O", 0.0073, 0.5159, 0.4783], ["O", 0.1675, 0.3522, 0.6864], ["O", 0.5989, 0.3363, 0.8389], ["O", 0.6605, 0.4589, 0.9544], ["O", 0.16, 0.6234, 0.9747], ["O", 0.6072, 0.6317, 0.4517], ["O", 0.3075, 0.0499, 0.8073], ["Sc", 0.5452, 0.2874, 0.7358], ["O", 0.4268, 0.6538, 0.7493], ["O", 0.0027, 0.7261, 0.5098], ["O", 0.0826, 0.2546, 0.9054], ["O", 0.8073, 0.0855, 0.6879], ["Sc", 0.5634, 0.7136, 0.885], ["O", 0.7134, 0.1972, 0.6257], ["O", 0.8887, 0.5346, 0.9276], ["O", 0.7831, 0.4103, 0.6294], ["O", 0.6945, 0.9971, 0.935], ["Si", 0.8377, 0.9508, 0.818], ["O", 0.0401, 0.3452, 0.5366], ["Si", 0.0944, 0.8777, 0.9125], ["O", 0.4683, 0.8799, 0.8946], ["O", 0.9845, 0.0403, 0.6422], ["O", 0.0014, 0.193, 0.779], ["Sc", 0.409, 0.2708, 0.6053], ["O", 0.2126, 0.2585, 0.757], ["O", 0.4314, 0.88, 0.7701], ["Sc", 0.2003, 0.5026, 0.8338], ["Sc", 0.4992, 0.1091, 0.5347], ["Sc", 0.4413, 0.404, 0.8562], ["Sc", 0.877, 0.3917, 0.5065], ["O", 0.6343, 0.3217, 0.687], ["Sc", 0.9772, 0.9832, 0.5805], ["Si", 0.1076, 0.3741, 0.5802], ["O", 0.4284, 0.9117, 0.974], ["O", 0.8675, 0.3697, 0.4452], ["Si", 0.7966, 0.1604, 0.5397], ["O", 0.5838, 0.7176, 0.8271], ["O", 0.3347, 0.1062, 0.94], ["Si", 0.4155, 0.5205, 0.7647], ["O", 0.9182, 0.8777, 0.4532], ["O", 0.197, 0.5852, 0.5199], ["O", 0.5071, 0.4886, 0.5025], ["O", 0.3276, 0.8938, 0.4516], ["O", 0.8798, 0.8536, 0.6773], ["O", 0.1078, 0.5697, 0.8896], ["Si", 0.0896, 0.6302, 0.4893], ["O", 0.4794, 0.2959, 0.9108], ["O", 0.7521, 0.507, 0.5184], ["O", 0.3561, 0.5464, 0.5733], ["O", 0.507, 0.0851, 0.8548], ["O", 0.1122, 0.0468, 0.5463], ["O", 0.715, 0.18, 0.8828], ["O", 0.7659, 0.4577, 0.8655], ["O", 0.6735, 0.7536, 0.6546], ["O", 0.3173, 0.4587, 0.736], ["O", 0.7428, 0.596, 0.7864], ["Si", 0.0361, 0.1341, 0.9273], ["Sc", 0.2713, 0.0257, 0.4924], ["Si", 0.8982, 0.822, 0.4978], ["O", 0.0358, 0.408, 0.7498], ["Sc", 0.3771, 0.858, 0.5806], ["O", 0.4586, 0.6891, 0.6263], ["O", 0.1988, 0.8939, 0.7668], ["O", 0.9761, 0.9572, 0.8118], ["Sc", 0.6406, 0.6373, 0.5122], ["O", 0.9241, 0.3615, 0.972], ["O", 0.5191, 0.9033, 0.6212], ["O", 0.5844, 0.1415, 0.9765]]}, "structure_after_r2scan": {"lattice_angstrom": [[11.336, 0.0, 0.0], [0.0, 11.336, 0.0], [0.0, 0.0, 33.005]], "sites_fractional": [["Ga", 0.0139, 0.9805, 0.4307], ["Ga", 0.2698, 0.272, 0.4327], ["Ga", 0.9759, 0.4788, 0.4239], ["Ga", 0.26, 0.7651, 0.4207], ["Ga", 0.4693, 0.9833, 0.426], ["Ga", 0.776, 0.2691, 0.4147], ["Ga", 0.4978, 0.5037, 0.4425], ["Ga", 0.7288, 0.7293, 0.4335], ["As", 0.1262, 0.3718, 0.3877], ["As", 0.3676, 0.1302, 0.3853], ["As", 0.125, 0.8764, 0.3802], ["As", 0.385, 0.6208, 0.389], ["As", 0.6132, 0.3789, 0.3901], ["As", 0.8858, 0.1119, 0.3875], ["As", 0.625, 0.8755, 0.391], ["As", 0.8675, 0.6277, 0.3876], ["Ga", 0.0026, 0.248, 0.3434], ["Ga", 0.2495, 0.0039, 0.3412], ["Ga", 0.9966, 0.7475, 0.3426], ["Ga", 0.253, 0.5033, 0.345], ["Ga", 0.4995, 0.251, 0.3435], ["Ga", 0.7489, 0.9982, 0.3443], ["Ga", 0.5015, 0.7489, 0.3449], ["Ga", 0.7457, 0.4994, 0.3442], ["As", 0.125, 0.125, 0.3005], ["As", 0.375, 0.375, 0.3005], ["As", 0.125, 0.625, 0.3005], ["As", 0.375, 0.875, 0.3005], ["As", 0.625, 0.125, 0.3005], ["As", 0.875, 0.375, 0.3005], ["As", 0.625, 0.625, 0.3005], ["As", 0.875, 0.875, 0.3005], ["Ga", 0.0, 0.0, 0.2576], ["Ga", 0.25, 0.25, 0.2576], ["Ga", 0.0, 0.5, 0.2576], ["Ga", 0.25, 0.75, 0.2576], ["Ga", 0.5, 0.0, 0.2576], ["Ga", 0.75, 0.25, 0.2576], ["Ga", 0.5, 0.5, 0.2576], ["Ga", 0.75, 0.75, 0.2576], ["As", 0.125, 0.375, 0.2147], ["As", 0.375, 0.125, 0.2147], ["As", 0.125, 0.875, 0.2147], ["As", 0.375, 0.625, 0.2147], ["As", 0.625, 0.375, 0.2147], ["As", 0.875, 0.125, 0.2147], ["As", 0.625, 0.875, 0.2147], ["As", 0.875, 0.625, 0.2147], ["Ga", 0.0, 0.25, 0.1717], ["Ga", 0.25, 0.0, 0.1717], ["Ga", 0.0, 0.75, 0.1717], ["Ga", 0.25, 0.5, 0.1717], ["Ga", 0.5, 0.25, 0.1717], ["Ga", 0.75, 0.0, 0.1717], ["Ga", 0.5, 0.75, 0.1717], ["Ga", 0.75, 0.5, 0.1717], ["As", 0.125, 0.125, 0.1288], ["As", 0.375, 0.375, 0.1288], ["As", 0.125, 0.625, 0.1288], ["As", 0.375, 0.875, 0.1288], ["As", 0.625, 0.125, 0.1288], ["As", 0.875, 0.375, 0.1288], ["As", 0.625, 0.625, 0.1288], ["As", 0.875, 0.875, 0.1288], ["Ga", 0.0035, 0.9939, 0.0827], ["Ga", 0.2526, 0.2475, 0.0884], ["Ga", 0.9938, 0.5051, 0.0851], ["Ga", 0.2506, 0.7542, 0.0847], ["Ga", 0.5047, 0.994, 0.0852], ["Ga", 0.7487, 0.2505, 0.0869], ["Ga", 0.5064, 0.4944, 0.0856], ["Ga", 0.7578, 0.7468, 0.0817], ["As", 0.1173, 0.3645, 0.0495], ["As", 0.3762, 0.1263, 0.0443], ["As", 0.1506, 0.8942, 0.0389], ["As", 0.3751, 0.6179, 0.0454], ["As", 0.6494, 0.3895, 0.0421], ["As", 0.8593, 0.1165, 0.0433], ["As", 0.6292, 0.8713, 0.0397], ["As", 0.8929, 0.6301, 0.0324], ["Ga", 0.9911, 0.2421, 0.0068], ["Ga", 0.3142, 0.0038, 0.986], ["Ga", 0.0612, 0.7466, 0.9956], ["Ga", 0.2241, 0.5043, 0.009], ["Ga", 0.5378, 0.2308, 0.0147], ["Ga", 0.7154, 0.0255, 0.9948], ["Ga", 0.4859, 0.7535, 0.0014], ["Ga", 0.8184, 0.4855, 0.9795], ["O", 0.12, 0.5212, 0.5894], ["O", 0.8654, 0.6801, 0.6207], ["Sc", 0.34, 0.3869, 0.5115], ["O", 0.7733, 0.0558, 0.7934], ["O", 0.7888, 0.8235, 0.8086], ["Sc", 0.0442, 0.4185, 0.9274], ["Si", 0.9118, 0.9868, 0.6854], ["Sc", 0.2785, 0.5745, 0.9277], ["O", 0.3248, 0.8623, 0.844], ["O", 0.9048, 0.1628, 0.9117], ["O", 0.9867, 0.0082, 0.7261], ["Si", 0.0611, 0.664, 0.8596], ["Sc", 0.7081, 0.436, 0.8021], ["Sc", 0.6625, 0.3436, 0.8988], ["Sc", 0.61, 0.4032, 0.5473], ["O", 0.3629, 0.9825, 0.5372], ["O", 0.0838, 0.7967, 0.8746], ["Si", 0.4908, 0.7832, 0.7444], ["O", 0.5, 0.1701, 0.7797], ["O", 0.8883, 0.1664, 0.5012], ["Sc", 0.5057, 0.0955, 0.9139], ["O", 0.5338, 0.4454, 0.7668], ["Si", 0.4001, 0.151, 0.8159], ["O", 0.3464, 0.2722, 0.8319], ["O", 0.8051, 0.9814, 0.8671], ["O", 0.7197, 0.2751, 0.77], ["Si", 0.4739, 0.6287, 0.5825], ["Sc", 0.0851, 0.0115, 0.7757], ["O", 0.4588, 0.2822, 0.5392], ["O", 0.03, 0.8343, 0.9507], ["Sc", 0.8497, 0.1627, 0.745], ["O", 0.2987, 0.4336, 0.8888], ["O", 0.0131, 0.3391, 0.616], ["O", 0.6759, 0.0679, 0.543], ["Si", 0.6613, 0.3223, 0.6397], ["O", 0.476, 0.7389, 0.5502], ["Si", 0.071, 0.3038, 0.7843], ["Si", 0.0165, 0.3877, 0.7053], ["Si", 0.3555, 0.8444, 0.8914], ["O", 0.2465, 0.8876, 0.9203], ["O", 0.6289, 0.7784, 0.7548], ["Si", 0.6842, 0.7318, 0.7981], ["O", 0.7391, 0.2866, 0.5365], ["Si", 0.7957, 0.0705, 0.9049], ["O", 0.9686, 0.5033, 0.6828], ["O", 0.7315, 0.6754, 0.8995], ["Si", 0.3124, 0.9104, 0.7981], ["Si", 0.5434, 0.5253, 0.9458], ["Sc", 0.6466, 0.0297, 0.6075], ["O", 0.9232, 0.6337, 0.8573], ["Si", 0.8003, 0.7926, 0.6404], ["O", 0.4653, 0.0756, 0.4728], ["Sc", 0.9148, 0.5132, 0.6293], ["O", 0.4748, 0.8085, 0.6959], ["Si", 0.2235, 0.6053, 0.5685], ["O", 0.084, 0.3608, 0.828], ["O", 0.1148, 0.0449, 0.4678], ["O", 0.553, 0.3555, 0.6083], ["O", 0.7773, 0.9069, 0.6106], ["O", 0.1556, 0.677, 0.4503], ["O", 0.8964, 0.9076, 0.5355], ["O", 0.3786, 0.2787, 0.7079], ["Sc", 0.0698, 0.1654, 0.5132], ["O", 0.1324, 0.6286, 0.82], ["O", 0.3625, 0.3968, 0.4516], ["O", 0.7713, 0.749, 0.4904], ["O", 0.2399, 0.323, 0.5759], ["O", 0.8697, 0.133, 0.5795], ["O", 0.4811, 0.1127, 0.5932], ["O", 0.4158, 0.4774, 0.961], ["Si", 0.826, 0.5786, 0.8874], ["Sc", 0.6437, 0.1607, 0.818], ["O", 0.5432, 0.5171, 0.8958], ["Si", 0.2637, 0.3428, 0.7255], ["O", 0.2456, 0.2272, 0.4881], ["O", 0.2373, 0.7414, 0.5802], ["O", 0.373, 0.7024, 0.8994], ["Sc", 0.304, 0.2947, 0.929], ["O", 0.0637, 0.1351, 0.9727], ["Sc", 0.8886, 0.2093, 0.6398], ["O", 0.5565, 0.6633, 0.9593], ["O", 0.1974, 0.4158, 0.9598], ["O", 0.075, 0.0188, 0.9019], ["O", 0.5967, 0.5659, 0.5728], ["O", 0.9339, 0.2716, 0.6958], ["O", 0.3748, 0.5197, 0.817], ["Si", 0.5335, 0.7853, 0.6524], ["O", 0.0099, 0.5125, 0.478], ["O", 0.156, 0.3642, 0.6932], ["O", 0.6089, 0.3305, 0.8399], ["O", 0.6668, 0.4468, 0.954], ["O", 0.1709, 0.6332, 0.9776], ["O", 0.6074, 0.6315, 0.4526], ["O", 0.2984, 0.0568, 0.8028], ["Sc", 0.5402, 0.2931, 0.735], ["O", 0.4295, 0.6587, 0.7545], ["O", 0.005, 0.7209, 0.5107], ["O", 0.1178, 0.2576, 0.9095], ["O", 0.8008, 0.0769, 0.6925], ["Sc", 0.5698, 0.7225, 0.8903], ["O", 0.6995, 0.1847, 0.63], ["O", 0.8939, 0.5328, 0.9292], ["O", 0.7828, 0.3907, 0.6275], ["O", 0.7672, 0.9924, 0.9441], ["Si", 0.8395, 0.9508, 0.8202], ["O", 0.036, 0.3437, 0.5377], ["Si", 0.1031, 0.8823, 0.9129], ["O", 0.4833, 0.9027, 0.9021], ["O", 0.9753, 0.0422, 0.6443], ["O", 0.9961, 0.183, 0.7818], ["Sc", 0.405, 0.2632, 0.5988], ["O", 0.1998, 0.2727, 0.7632], ["O", 0.4285, 0.886, 0.7705], ["Sc", 0.2045, 0.4816, 0.8364], ["Sc", 0.5022, 0.1052, 0.5307], ["Sc", 0.4464, 0.3987, 0.8564], ["Sc", 0.8763, 0.3875, 0.5065], ["O", 0.6244, 0.3335, 0.6856], ["Sc", 0.9662, 0.9838, 0.5836], ["Si", 0.105, 0.3731, 0.5807], ["O", 0.4035, 0.8755, 0.9819], ["O", 0.8664, 0.3668, 0.4455], ["Si", 0.7942, 0.1537, 0.5384], ["O", 0.5824, 0.7348, 0.8324], ["O", 0.3453, 0.1173, 0.9447], ["Si", 0.4132, 0.5262, 0.7698], ["O", 0.918, 0.872, 0.4541], ["O", 0.1984, 0.5782, 0.5199], ["O", 0.5055, 0.4863, 0.502], ["O", 0.3408, 0.8894, 0.4471], ["O", 0.8788, 0.8492, 0.6773], ["O", 0.1177, 0.5639, 0.893], ["Si", 0.0919, 0.6265, 0.4892], ["O", 0.4832, 0.2811, 0.9092], ["O", 0.7506, 0.5023, 0.519], ["O", 0.3569, 0.5427, 0.5739], ["O", 0.4919, 0.0972, 0.85], ["O", 0.0995, 0.0603, 0.5561], ["O", 0.6865, 0.1604, 0.892], ["O", 0.7762, 0.4555, 0.8664], ["O", 0.6701, 0.7514, 0.6567], ["O", 0.3062, 0.4707, 0.7433], ["O", 0.7322, 0.599, 0.7921], ["Si", 0.0439, 0.1413, 0.9242], ["Sc", 0.287, 0.023, 0.4843], ["Si", 0.9002, 0.8171, 0.499], ["O", 0.0078, 0.4012, 0.7544], ["Sc", 0.3749, 0.8597, 0.578], ["O", 0.46, 0.6805, 0.6282], ["O", 0.195, 0.8785, 0.7747], ["O", 0.9781, 0.9543, 0.8149], ["Sc", 0.6398, 0.6354, 0.513], ["O", 0.9298, 0.3607, 0.9733], ["O", 0.5136, 0.8976, 0.6215], ["O", 0.5949, 0.1291, 0.9763]]}, "definitions": "The barrier for holes is the channel's valence edge less the insulator's, and that for electrons is the insulator's conduction edge less the channel's. By our own rule, the glass's valence edge passes over one filled level for every 20 anions, which in oxides usually puts it 0.2 to 0.7 eV under the highest, and with nitrogen can put it further. Its conduction edge passes over up to as many empty levels that are spread over fewer than ten atoms.", "run_times": ["r²SCAN and HSE06 on the channel's crystal in our DFT code (8 atoms): 46 s on 16 vCPUs (Intel Xeon).", "melt, quench and vibrations of the glass with PET-MAD, 6 runs (110 atoms): 1,724 to 2,504 s each on 4 vCPUs (AMD EPYC).", "r²SCAN relaxation of the glass in our DFT code, 6 runs (110 atoms): 144 to 370 s each on 16 vCPUs (AMD EPYC, Intel Xeon).", "levels of the glass in our DFT code, once with HSE06 and twice with dielectric-dependent PBE0, 6 runs (110 atoms): 204 to 1,012 s each on 16 vCPUs (AMD EPYC).", "melt and quench of the insulator on the channel with PET-MAD, 10 runs (243 atoms): 618 to 1,673 s each on 16 vCPUs (AMD EPYC, Intel Xeon).", "r²SCAN relaxation of the stack in our DFT code, 10 runs (243 atoms): 191 to 976 s each on 16 vCPUs (AMD EPYC, Intel Xeon)."]}